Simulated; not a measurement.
{"material": "amorphous SiO₂/largely crystalline HfO₂ with an oxide layer of 75% Ga and 25% Te", "family": "dipole layers between amorphous silica and largely crystalline hafnia", "design": {"dopant": "Te", "codopant": "Ga", "share": 75}, "added_cations_1e14_per_cm2": {"Ga": 5.44, "Te": 1.81}, "method": "Learned potentials made this structure. NEP89 quenched the two films, and PET-MAD relaxed them, and then, with every mass set to 25 u, melted the middle of the stack at 5000 K, held it at 3200 K for 4.5 ps, cooled it to 1400 K in 9 ps and then to 100 K, and relaxed it. r²SCAN at 500 eV (PAW, Γ point, dipole correction) then relaxed it for up to 12 steps, towards 0.12 eV/Å. Atoms tagged 0 stayed where the potentials put them, and those tagged 2 moved as one body. The undoped stacks' and crystalline oxides' values were calculated beforehand in the DFT code, with the same PAW files. A threshold shift is the vacuum step of a blank, which is the same stack with a layer of HfO₂, less this stack's.", "check_against_measurements": "This method missed its check: for six elements, differences between mean shifts were 0.32 V off, where 0.25 was allowed and predicting no change gives 0.44. That supports a large change's direction, and not its size. The other quantities are unchecked. No measured shift was compared for Ga. No measured shift was compared for Te.", "limits": "There is no silicon channel, gate metal or fixed charge, and the layer was put at the interface by hand. The potentials have no explicit long-range electrostatics. PET-MAD's energies favour large dipoles more than r²SCAN's do, so it probably exaggerates differences between layers. The slab's free faces can set its gap. The melt's height is fixed by an assumed volume for each oxide, which the added thickness mostly repeats.", "note": "This is one small glass. Its step scatters from glass to glass by 0.6 to 1.2 V, depending on the layer, so only the mean of many is a prediction. A state's shares are as the DFT code divides it among the atoms, and another division would give other shares.", "zero_of_the_shifts": "The blank only adds HfO₂ to HfO₂, which should shift nothing, yet its vacuum step lies 0.26 ± 0.05 V from that of the stack with no layer, for an unknown cause. So the zero of these shifts is unsure by about that much, and those from the blank were mostly more negative than the measured ones. This layer's mean shift is negative from the blank and positive from the stack with no layer, so the calculation doesn't show which way it moves a threshold.", "threshold_shift_of_all_cells_V": {"mean": -0.071, "standard_error": 0.067, "cells": 128, "mean_from_the_stack_with_no_layer": 0.193}, "r2SCAN": {"vacuum_step_hafnia_less_silica_eV": -1.27, "slab_gap_eV": 3.526, "highest_filled_state_shares": {"O": 0.96, "Si": 0.0, "Hf": 0.04, "Ga": 0.0, "Te": 0.0}, "lowest_empty_state_shares": {"O": 0.47, "Si": 0.0, "Hf": 0.11, "Ga": 0.1, "Te": 0.31}, "threshold_shift_V": 0.254, "largest_force_left_eV_per_angstrom": 0.082, "dopants": {"Ga": {"effective_coordination_number": 3.88, "oxygen_bond_angstrom": 1.855, "share_of_its_oxygens_on_Si": 0.3, "share_of_its_oxygens_on_Hf": 0.7}, "Te": {"effective_coordination_number": 2.92, "oxygen_bond_angstrom": 1.895, "share_of_its_oxygens_on_Si": 0.17, "share_of_its_oxygens_on_Hf": 0.67}}, "Si_O_Si_bridges": 41, "oxygens_on_one_Si": 14, "O_O_bonds": 0}, "structure_from_the_learned_potentials": {"cell_angstrom": [10.5, 10.5, 29.0], "elements": "O Si O O O Si Si Si Si O O Si O O O O Si O O O O O O Si O Si O O O O O Si O O O O Si O O Si O O Si O Si Si O O O Si Si Si Si O Si Si O Si O O O Si Si O O O O O O O O O O Hf O O O Hf Hf Hf O O O Hf O O O O Hf Hf Hf Hf O Hf Hf O O O O O Hf Hf O O O Hf Hf Hf O O O O O O O Hf O O O O O O O Hf O O Hf Hf Hf O O Hf O O O O Hf O O O O O O Hf O O Ga O O O Te Ga O Ga O Ga O O O Ga Ga O O O Te", "tags": "100111011111110000011000110101110111101010111000010100011101000001110001222211122121211111112122112221212221222211121112211212122111221122112212111111111111111111111", "positions_angstrom": [[4.44, 7.741, 11.584], [4.524, 10.298, 5.85], [1.972, 4.996, 6.396], [3.41, 0.075, 9.865], [1.628, 4.457, 10.473], [4.105, 1.234, 10.774], [3.104, 3.962, 6.966], [2.71, 5.168, 15.177], [5.764, 8.489, 11.087], [0.943, 8.538, 10.261], [5.805, 5.724, 12.935], [0.523, 9.148, 11.72], [10.071, 10.167, 15.997], [7.62, 2.397, 9.394], [4.598, 0.019, 7.488], [3.506, 0.895, 5.187], [0.924, 6.164, 6.861], [7.426, 4.479, 6.243], [9.435, 8.549, 8.56], [0.62, 5.318, 12.819], [6.126, 9.554, 12.319], [1.912, 10.171, 6.792], [0.801, 6.593, 8.43], [9.848, 1.529, 6.194], [1.147, 8.333, 12.938], [8.638, 7.487, 11.517], [3.828, 8.836, 5.626], [7.847, 1.752, 11.896], [4.62, 3.964, 6.299], [5.724, 1.087, 10.604], [4.237, 4.99, 10.902], [10.466, 7.582, 9.381], [3.237, 8.404, 8.145], [1.527, 2.777, 12.367], [6.876, 4.441, 10.907], [3.15, 3.691, 14.85], [1.839, 1.225, 12.668], [7.57, 10.186, 7.443], [9.69, 3.598, 11.565], [2.565, 8.672, 6.67], [9.375, 8.931, 11.8], [9.697, 3.078, 6.601], [8.798, 2.832, 12.685], [5.136, 3.23, 12.688], [5.486, 4.517, 11.821], [2.15, 1.126, 6.07], [9.974, 0.565, 7.507], [9.91, 5.659, 6.477], [6.497, 2.114, 6.83], [3.16, 4.169, 9.993], [7.138, 0.727, 6.26], [7.348, 1.229, 10.427], [8.919, 4.444, 6.949], [8.658, 4.427, 8.568], [4.135, 9.626, 8.773], [7.351, 3.971, 9.412], [5.433, 9.034, 9.587], [0.752, 4.095, 11.809], [6.092, 4.233, 8.445], [0.934, 0.22, 11.767], [2.488, 2.455, 6.966], [8.942, 10.105, 8.326], [6.124, 3.7, 6.902], [1.508, 7.546, 6.187], [8.492, 1.073, 5.415], [7.13, 7.611, 10.958], [8.328, 0.067, 9.819], [9.535, 6.716, 10.401], [3.309, 4.565, 8.431], [6.03, 0.002, 5.314], [0.724, 1.404, 5.337], [3.572, 2.612, 10.148], [3.639, 2.665, 21.995], [5.389, 3.781, 22.276], [0.142, 5.191, 21.795], [5.382, 5.152, 23.745], [8.968, 3.761, 20.001], [2.613, 1.685, 17.534], [0.385, 0.177, 19.604], [7.142, 1.198, 23.386], [7.14, 10.442, 21.804], [7.74, 8.467, 17.646], [1.888, 10.402, 23.758], [5.557, 2.122, 18.838], [7.136, 7.915, 21.987], [5.713, 3.603, 15.732], [9.122, 4.686, 17.322], [7.536, 5.724, 15.567], [7.723, 3.659, 16.123], [0.714, 6.806, 14.151], [0.071, 1.465, 15.348], [4.598, 2.361, 14.49], [3.627, 5.192, 21.795], [8.069, 10.454, 17.032], [8.893, 3.78, 22.279], [8.886, 5.155, 23.746], [10.415, 7.794, 17.929], [5.715, 8.87, 19.966], [8.894, 10.402, 23.756], [5.39, 10.403, 23.759], [5.387, 9.033, 22.286], [10.468, 3.726, 18.643], [3.636, 10.441, 21.802], [9.359, 0.468, 18.526], [0.142, 2.665, 21.997], [3.633, 6.443, 23.38], [1.89, 3.782, 22.283], [0.009, 7.214, 19.826], [0.141, 10.443, 21.798], [0.135, 7.917, 21.99], [5.393, 2.345, 23.806], [1.882, 7.596, 23.81], [1.625, 10.334, 17.876], [0.889, 2.604, 16.845], [8.576, 1.863, 16.084], [3.64, 1.196, 23.386], [6.087, 5.713, 18.139], [0.733, 5.404, 19.173], [8.401, 6.562, 19.404], [1.892, 2.345, 23.813], [5.387, 7.593, 23.808], [1.183, 5.375, 15.57], [4.055, 3.202, 17.962], [7.134, 6.446, 23.375], [9.695, 1.927, 13.652], [7.132, 5.191, 21.791], [7.23, 4.79, 19.524], [8.887, 9.033, 22.282], [0.141, 1.194, 23.386], [8.681, 6.718, 12.938], [3.989, 0.704, 18.961], [8.717, 6.79, 16.913], [7.143, 2.666, 21.992], [8.883, 7.595, 23.807], [6.556, 0.634, 18.044], [7.001, 3.285, 18.017], [1.885, 9.033, 22.283], [3.635, 7.916, 21.996], [4.431, 8.739, 17.438], [1.362, 8.813, 20.089], [1.886, 5.153, 23.757], [8.89, 2.346, 23.813], [9.09, 8.883, 20.205], [0.135, 6.447, 23.38], [3.467, 1.059, 12.305], [2.888, 6.212, 13.906], [4.94, 4.698, 17.139], [4.914, 8.014, 14.66], [3.691, 1.298, 16.005], [8.006, 3.823, 13.765], [7.352, 10.319, 13.629], [7.487, 5.652, 13.739], [3.714, 5.843, 16.351], [4.387, 7.077, 13.239], [7.314, 9.535, 15.326], [3.742, 7.841, 15.975], [1.644, 0.943, 14.236], [6.131, 1.108, 14.192], [1.122, 2.087, 19.378], [0.774, 8.983, 16.759], [7.481, 8.288, 19.478], [5.69, 3.605, 20.187], [1.949, 8.113, 15.704], [9.752, 7.38, 15.422], [3.964, 9.257, 19.152]]}, "structure_after_r2SCAN": {"cell_angstrom": [10.5, 10.5, 29.0], "elements": "O Si O O O Si Si Si Si O O Si O O O O Si O O O O O O Si O Si O O O O O Si O O O O Si O O Si O O Si O Si Si O O O Si Si Si Si O Si Si O Si O O O Si Si O O O O O O O O O O Hf O O O Hf Hf Hf O O O Hf O O O O Hf Hf Hf Hf O Hf Hf O O O O O Hf Hf O O O Hf Hf Hf O O O O O O O Hf O O O O O O O Hf O O Hf Hf Hf O O Hf O O O O Hf O O O O O O Hf O O Ga O O O Te Ga O Ga O Ga O O O Ga Ga O O O Te", "tags": "100111011111110000011000110101110111101010111000010100011101000001110001222211122121211111112122112221212221222211121112211212122111221122112212111111111111111111111", "positions_angstrom": [[4.562, 7.609, 11.593], [4.524, 10.298, 5.85], [1.972, 4.996, 6.396], [3.421, 0.074, 9.857], [1.731, 4.372, 10.485], [4.199, 1.198, 10.74], [3.104, 3.962, 6.966], [2.958, 4.87, 15.164], [5.827, 8.439, 11.073], [0.993, 8.498, 10.22], [5.957, 5.496, 12.967], [0.637, 9.034, 11.714], [10.399, 9.809, 15.896], [7.646, 2.353, 9.355], [4.598, 0.019, 7.488], [3.506, 0.895, 5.187], [0.924, 6.164, 6.861], [7.426, 4.479, 6.243], [9.435, 8.549, 8.56], [0.703, 5.162, 12.814], [6.182, 9.485, 12.337], [1.912, 10.171, 6.792], [0.801, 6.593, 8.43], [9.848, 1.529, 6.194], [1.31, 8.172, 12.876], [8.696, 7.411, 11.516], [3.828, 8.836, 5.626], [7.942, 1.646, 11.87], [4.62, 3.964, 6.299], [5.801, 1.006, 10.57], [4.344, 4.89, 10.933], [10.469, 7.577, 9.368], [3.237, 8.404, 8.145], [1.682, 2.655, 12.373], [6.973, 4.364, 10.894], [3.373, 3.381, 14.85], [1.993, 1.097, 12.641], [7.57, 10.186, 7.443], [9.846, 3.403, 11.529], [2.565, 8.672, 6.67], [9.49, 8.826, 11.83], [9.697, 3.078, 6.601], [8.978, 2.629, 12.657], [5.294, 3.022, 12.616], [5.602, 4.358, 11.815], [2.15, 1.126, 6.07], [9.974, 0.565, 7.507], [9.91, 5.659, 6.477], [6.497, 2.114, 6.83], [3.256, 4.127, 9.985], [7.138, 0.727, 6.26], [7.409, 1.19, 10.402], [8.919, 4.444, 6.949], [8.658, 4.427, 8.568], [4.135, 9.626, 8.773], [7.368, 3.928, 9.382], [5.418, 9.004, 9.598], [0.877, 3.948, 11.8], [6.092, 4.233, 8.445], [1.064, 0.101, 11.767], [2.488, 2.455, 6.966], [8.942, 10.105, 8.326], [6.124, 3.7, 6.902], [1.508, 7.546, 6.187], [8.492, 1.073, 5.415], [7.22, 7.623, 10.894], [8.387, 0.029, 9.826], [9.588, 6.667, 10.388], [3.309, 4.565, 8.431], [6.03, 0.002, 5.314], [0.724, 1.404, 5.337], [3.691, 2.574, 10.098], [4.145, 1.998, 21.894], [5.895, 3.115, 22.176], [0.648, 4.525, 21.694], [5.888, 4.486, 23.645], [9.372, 3.183, 19.888], [2.957, 1.215, 17.454], [0.791, -0.349, 19.522], [7.648, 0.532, 23.285], [7.646, 9.776, 21.703], [8.181, 8.015, 17.544], [2.394, 9.736, 23.657], [5.903, 1.652, 18.719], [7.642, 7.249, 21.886], [5.942, 3.308, 15.678], [9.434, 4.208, 17.24], [7.827, 5.403, 15.585], [7.97, 3.287, 16.015], [1.063, 6.616, 14.109], [0.282, 1.145, 15.293], [4.807, 2.084, 14.411], [4.133, 4.526, 21.694], [8.415, 10.021, 16.963], [9.399, 3.114, 22.178], [9.392, 4.489, 23.646], [10.874, 7.322, 17.819], [6.188, 8.315, 19.891], [9.4, 9.736, 23.655], [5.896, 9.737, 23.658], [5.893, 8.367, 22.186], [10.844, 3.215, 18.523], [4.142, 9.774, 21.702], [9.755, -0.056, 18.459], [0.648, 1.999, 21.896], [4.139, 5.777, 23.279], [2.396, 3.116, 22.182], [0.499, 6.69, 19.686], [0.647, 9.777, 21.698], [0.641, 7.251, 21.889], [5.899, 1.679, 23.705], [2.388, 6.929, 23.709], [1.977, 9.868, 17.793], [1.224, 2.165, 16.779], [8.842, 1.478, 16.069], [4.146, 0.53, 23.285], [6.333, 5.219, 18.222], [1.155, 4.877, 19.028], [8.832, 6.048, 19.25], [2.398, 1.679, 23.712], [5.893, 6.927, 23.707], [1.438, 5.113, 15.543], [4.347, 2.753, 17.921], [7.64, 5.78, 23.274], [9.867, 1.695, 13.61], [7.638, 4.525, 21.69], [7.651, 4.268, 19.426], [9.393, 8.367, 22.182], [0.647, 0.528, 23.286], [8.66, 6.627, 12.91], [4.35, 0.214, 18.874], [9.158, 6.336, 16.85], [7.649, 2.0, 21.892], [9.389, 6.929, 23.706], [6.952, 0.133, 18.071], [7.301, 2.838, 17.882], [2.391, 8.367, 22.182], [4.141, 7.25, 21.895], [4.83, 8.314, 17.412], [1.856, 8.242, 19.971], [2.392, 4.487, 23.656], [9.396, 1.68, 23.712], [9.59, 8.321, 20.099], [0.641, 5.781, 23.279], [3.621, 0.968, 12.281], [3.151, 5.889, 13.858], [5.18, 4.309, 17.146], [5.233, 7.702, 14.637], [4.007, 0.906, 15.89], [8.211, 3.623, 13.734], [7.551, 10.121, 13.572], [7.649, 5.444, 13.762], [3.995, 5.505, 16.331], [4.605, 6.859, 13.206], [7.551, 9.281, 15.229], [4.09, 7.487, 15.965], [1.882, 0.754, 14.198], [6.478, 0.985, 14.222], [1.507, 1.58, 19.294], [1.089, 8.606, 16.652], [7.948, 7.792, 19.374], [6.157, 3.007, 20.118], [2.318, 7.82, 15.59], [10.073, 7.103, 15.343], [4.425, 8.779, 19.142]]}, "run_times": ["melt and quench of 2 cells with the learned potential PET-MAD, 64 runs (165 atoms): 2,039 to 6,008 s each on 4 vCPUs (AMD EPYC, Intel Xeon).", "r²SCAN relaxation, 128 runs (165 atoms): 120 to 684 s each on 16 vCPUs (AMD EPYC, Intel Xeon).", "HSE06 single point, 4 runs (165 atoms): 611 to 783 s each on 16 vCPUs (AMD EPYC)."]}